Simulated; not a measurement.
{"formula": "Ba3In2SnBi6", "space_group": "P-3m1", "property": "electric field gradients and quadrupole couplings", "method": {"name": "r²SCAN+rVV10", "program": "dft", "known_error": "In our tests on 74 crystals, 83 quadrupole couplings of various elements lay typically 10% from the measured ones, and within 25% four times in five, though small ones can be far off."}, "notes": ["The gradients are for atoms at rest. Vzz is the tensor's principal value of largest size. A coupling is the size of eQVzz/h, for the isotope's tabulated quadrupole moment Q (Stone, IAEA, INDC(NDS)-0833, 2021, and for Bi arXiv:2503.19488). A site's number counts its element's sites in the structure's order. The gradients are calculated with harder PAW data than usual, which can change the gradients at elements other than Bi by about a tenth.", "Spin–orbit coupling is left out, which can move the gradients at and beside In, Sn and Bi. In our tests it moved some heavy elements' by next to nothing, and Bi's in Bi₂Se₃ by over half."], "caution": "Some of these results are doubtful; see the notes after them.", "structure": {"cell": {"a": 7.123, "c": 9.98}, "sites": [["Ba", "1a", 0, 0, 0], ["Ba", "2d", "1/3", "2/3", 0.3866], ["In", "2d", "1/3", "2/3", 0.9854], ["Sn", "1b", 0, 0, 0.5], ["Bi", "6i", 0.1802, 0.8198, 0.7198]], "relaxed_in": "r²SCAN+rVV10", "starting_structure": "a calculated one from the Alexandria database"}, "values": {"sites": {"Ba1": {"Vzz_1e21_V_per_m2": -6.89, "asymmetry": 0.0, "isotope": "137Ba", "quadrupole_coupling_size_MHz": 39.3, "highest_NQR_line_MHz": 19.6}, "Ba2": {"Vzz_1e21_V_per_m2": 3.36, "asymmetry": 0.0, "isotope": "137Ba", "quadrupole_coupling_size_MHz": 19.2, "highest_NQR_line_MHz": 9.6}, "In": {"Vzz_1e21_V_per_m2": -5.87, "asymmetry": 0.0, "isotope": "115In", "quadrupole_coupling_size_MHz": 110, "highest_NQR_line_MHz": 18.3}, "Sn": {"Vzz_1e21_V_per_m2": -5.36, "asymmetry": 0.0}, "Bi": {"Vzz_1e21_V_per_m2": 69.0, "asymmetry": 0.4, "Vzz_axis": "at 32° to its shortest bond (to Sn)", "isotope": "209Bi", "quadrupole_coupling_size_MHz": 704, "highest_NQR_line_MHz": 116}}}, "ground_state": {"method": "r²SCAN+rVV10", "program": "dft", "energy_above_hull_meV_per_atom": 118, "magnetic_order": "none"}, "notes_on_the_results": {"notes": ["By Löwdin's projections, Bi's p orbital along the axis of Vzz holds 0.90 electrons, and the two across it 1.21 each on average. These counts move charge from anions to cations, so they compare only between sites with like neighbours, and to about 0.03 electron. In our tests such counts followed large changes of a gradient, but not always those of about 10%.", "At Ba1, Ba2, In and Sn, a coarser mesh of k-points may change the gradient by up to a quarter, or by 0.04 × 10²¹ V/m² where it is small.", "The remaining notes are on the crystal's structure and ground state.", "Spin–orbit coupling takes the ground state's density of states at the Fermi level from 0.42 to 0.50 per eV per atom."]}, "run_times": {"this_property": ["r²SCAN+rVV10 single point with electric field gradients, 2 runs (12 atoms, 800 eV cutoff): 34 s (240 k-points) and 66 s (486 k-points) on 16 vCPUs (AMD EPYC).", "r²SCAN+rVV10 single point (12 atoms, 240 k-points): 13 s on 16 vCPUs (AMD EPYC).", "Together these used 30 vCPU-minutes."]}}